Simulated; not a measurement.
{"material": "SnSe₂ on GeH", "family": "stacked monolayers of unlike semiconductors", "design": {"first": "GeH", "second": "SnSe2"}, "what": "The band offsets of one monolayer on another. The barrier for an electron is the second sheet's conduction edge less the first's, and for a hole the first's valence edge less the second's. Where a sheet's two faces are of different elements, the one named last faces the other sheet. A polar sheet's free structure may be given either way up. No sheet's stability was tested. Structures are Cartesian, in Å.", "method": "Each free sheet is relaxed in r²SCAN+rVV10 within its structure type, after a rough relaxation in PBEsol. Its band edges against the vacuum are HSE06's, with r²SCAN's shift by spin–orbit coupling. A slightly strained common cell, relaxed in r²SCAN+rVV10, adds the dipole that joining makes. It stands for a twisted or incommensurate stack, on which the spacing and binding depend. The sheets' mixing of states and screening of each other are left out, as are excitons, and an alloy is one ordered cell. All is in VASP, without spin polarisation.", "check_against_measurements": {"summary": "No barrier for electrons was scored against a measurement in this family. Five between dichalcogenides of Mo, W or Pt were missed by 0.07 eV on average (Baranowski 2017, Li 2021, Catanzaro 2023, Zhao 2024, Zhang 2025). The one that was found for another sheet, from MoS₂ into BN, is converted from two measurements for holes that disagree (Xing 2020, Huberich 2026), and the calculation is 1.3 eV under their mean. The barrier for holes failed its check, mostly through doubtful measurements that it missed by up to 2.8 eV, as from WSe₂ into SnS₂ (Zribi 2019). It was 0.4 to 0.5 eV too small into BN from three dichalcogenides (Ulstrup 2019, Sushko 2020, Magorrian 2022), and 0.4 too large from MoSe₂ into PbI₂ (Xiao 2020). From WS₂ into GaS it is 0.97 eV, against 0.58 for stoichiometric GaS and 0.92 for a sulphur-poor film (Lu 2021). The least change below is a guess from those misses. No binding energy was checked.", "properties": {"barrier for electrons": {"bar": "unchecked", "least_change_taken_as_resolved": "0.6 eV"}}, "failed": {"barrier for holes": "an error in a change of 1.12 eV, against a bar of 0.35 and 1.07 for predicting no change, mostly through three doubtful measurements among nine"}}, "caution": "Some of these results are doubtful; see the notes after them.", "first": {"name": "GeH", "formula": "GeH", "structure_type": "a honeycomb capped on both sides", "edges_against_the_facing_vacuum_eV": {"r2SCAN": {"valence": -5.007, "conduction": -3.434}, "HSE06": {"valence": -5.224, "conduction": -3.176}, "HSE06_with_spin_orbit_shift": {"valence": -5.13, "conduction": -3.178}}, "edges_in_this_cell's_zone": ["Γ", "Γ"], "gap_eV": 1.952, "least_direct_gap_eV": 1.952, "vacuum_rise_from_far_to_facing_side_eV": -0.0, "before_relaxing": {"symbols": ["H", "Ge", "Ge", "H"], "cell": [[4.008, 0.0, 0.0], [-2.004, 3.47103, 0.0], [0.0, 0.0, 17.656641]], "positions": [[0.0, 0.0, 7.0], [0.0, 0.0, 8.51], [-0.0, 2.31402, 9.146641], [-0.0, 2.31402, 10.656641]]}, "relaxed": {"symbols": ["H", "Ge", "Ge", "H"], "cell": [[3.999243, 0.0, 0.0], [-1.999622, 3.463446, 0.0], [0.0, 0.0, 17.814581]], "positions": [[0.0, 0.0, 7.0], [0.0, 0.0, 8.537005], [0.0, 2.308964, 9.277576], [0.0, 2.308964, 10.814581]]}}, "second": {"name": "SnSe2", "formula": "SnSe2", "structure_type": "octahedra, like CdI₂", "edges_against_the_facing_vacuum_eV": {"r2SCAN": {"valence": -6.34, "conduction": -5.214}, "HSE06": {"valence": -6.574, "conduction": -5.08}, "HSE06_with_spin_orbit_shift": {"valence": -6.52, "conduction": -5.068}}, "edges_in_this_cell's_zone": ["Γ", "M"], "gap_eV": 1.452, "least_direct_gap_eV": 1.83, "vacuum_rise_from_far_to_facing_side_eV": -0.0, "before_relaxing": {"symbols": ["Se", "Sn", "Se"], "cell": [[3.7037, 0.0, 0.0], [-1.85185, 3.207498, 0.0], [0.0, 0.0, 16.922763]], "positions": [[-0.0, 2.138332, 7.0], [0.0, 0.0, 8.461381], [1.85185, 1.069166, 9.922763]]}, "relaxed": {"symbols": ["Se", "Sn", "Se"], "cell": [[3.819432, 0.0, 0.0], [-1.909716, 3.307725, 0.0], [0.0, 0.0, 17.158352]], "positions": [[-0.0, 2.20515, 7.0], [-0.0, 0.0, 8.579176], [1.909716, 1.102575, 10.158352]]}}, "alignment": "type II, with electrons in SnSe₂ and holes in GeH, 0.39 eV apart", "barriers_from_first_into_second_eV": {"electron": -1.564, "hole": 1.064}, "stack": {"principal_strains": [[-0.003, -0.003], [0.003, 0.003]], "spacing_A": 2.706, "rigid_binding_meV_per_A2": 8.47, "rise_of_second_sheet_by_the_dipole_eV": 0.327, "before_relaxing": {"symbols": ["H", "Ge", "Ge", "H", "H", "Ge", "Ge", "H", "H", "Ge", "Ge", "H", "H", "Ge", "Ge", "H", "H", "Ge", "Ge", "H", "H", "Ge", "Ge", "H", "H", "Ge", "Ge", "H", "H", "Ge", "Ge", "H", "H", "Ge", "Ge", "H", "H", "Ge", "Ge", "H", "H", "Ge", "Ge", "H", "H", "Ge", "Ge", "H", "Se", "Sn", "Se", "Se", "Sn", "Se", "Se", "Sn", "Se", "Se", "Sn", "Se", "Se", "Sn", "Se", "Se", "Sn", "Se", "Se", "Sn", "Se", "Se", "Sn", "Se", "Se", "Sn", "Se", "Se", "Sn", "Se", "Se", "Sn", "Se", "Se", "Sn", "Se", "Se", "Sn", "Se"], "cell": [[13.812533, 0.0, 0.0], [-6.906266, 11.962004, 0.0], [0.0, 0.0, 23.690933]], "positions": [[-3.453133, 9.968337, 7.0], [-3.453133, 9.968337, 8.537005], [-1.151044, 9.968336, 9.277576], [-1.151044, 9.968336, 10.814581], [-3.453133, 5.981002, 7.0], [-3.453133, 5.981002, 8.537005], [-1.151044, 5.981002, 9.277576], [-1.151044, 5.981002, 10.814581], [0.0, 7.974669, 7.0], [0.0, 7.974669, 8.537005], [2.302089, 7.974669, 9.277576], [2.302089, 7.974669, 10.814581], [3.453134, 9.968337, 7.0], [3.453134, 9.968337, 8.537005], [5.755222, 9.968336, 9.277576], [5.755222, 9.968336, 10.814581], [0.0, 3.987335, 7.0], [0.0, 3.987335, 8.537005], [2.302089, 3.987334, 9.277576], [2.302089, 3.987334, 10.814581], [3.453133, 5.981002, 7.0], [3.453133, 5.981002, 8.537005], [5.755222, 5.981002, 9.277576], [5.755222, 5.981002, 10.814581], [6.906267, 7.974669, 7.0], [6.906267, 7.974669, 8.537005], [-4.604177, 7.974669, 9.277576], [-4.604177, 7.974669, 10.814581], [0.0, 0.0, 7.0], [0.0, 0.0, 8.537005], [2.302089, -0.0, 9.277576], [2.302089, -0.0, 10.814581], [3.453133, 1.993667, 7.0], [3.453133, 1.993667, 8.537005], [5.755222, 1.993667, 9.277576], [5.755222, 1.993667, 10.814581], [6.906267, 3.987335, 7.0], [6.906267, 3.987335, 8.537005], [9.208355, 3.987334, 9.277576], [9.208355, 3.987334, 10.814581], [6.906266, -0.0, 7.0], [6.906266, -0.0, 8.537005], [9.208355, -0.0, 9.277576], [9.208355, -0.0, 10.814581], [10.3594, 1.993667, 7.0], [10.3594, 1.993667, 8.537005], [-1.151044, 1.993667, 9.277576], [-1.151044, 1.993667, 10.814581], [9.872523, 1.396872, 16.690933], [11.466276, 2.930463, 15.111757], [9.341271, 3.543899, 13.532581], [7.216267, 4.157335, 16.690933], [8.81002, 5.690925, 15.111757], [6.685015, 6.304361, 13.532581], [6.153764, 0.476718, 16.690933], [7.747518, 2.010308, 15.111757], [5.622513, 2.623744, 13.532581], [4.56001, 6.917797, 16.690933], [6.153764, 8.451388, 15.111757], [4.028759, 9.064824, 13.532581], [3.497508, 3.237181, 16.690933], [5.091262, 4.770771, 15.111757], [2.966257, 5.384207, 13.532581], [-4.471261, 11.518568, 16.690933], [4.028759, 1.090154, 15.111757], [1.903754, 1.70359, 13.532581], [1.903754, 9.67826, 16.690933], [3.497508, 11.21185, 15.111757], [1.372503, 11.825286, 13.532581], [0.841252, 5.997643, 16.690933], [2.435005, 7.531233, 15.111757], [0.31, 8.144669, 13.532581], [-0.221251, 2.317026, 16.690933], [1.372503, 3.850617, 15.111757], [-0.752502, 4.464053, 13.532581], [5.622513, 10.598414, 16.690933], [0.31, 0.17, 15.111757], [11.997528, 0.783436, 13.532581], [-1.815005, 8.758106, 16.690933], [-0.221251, 10.291696, 15.111757], [-2.346256, 10.905132, 13.532581], [10.935025, 5.077489, 16.690933], [-1.283753, 6.611079, 15.111757], [-3.408758, 7.224515, 13.532581], [8.278769, 7.837951, 16.690933], [-3.94001, 9.371542, 15.111757], [7.747518, 9.984978, 13.532581]]}, "relaxed": {"symbols": ["H", "Ge", "Ge", "H", "H", "Ge", "Ge", "H", "H", "Ge", "Ge", "H", "H", "Ge", "Ge", "H", "H", "Ge", "Ge", "H", "H", "Ge", "Ge", "H", "H", "Ge", "Ge", "H", "H", "Ge", "Ge", "H", "H", "Ge", "Ge", "H", "H", "Ge", "Ge", "H", "H", "Ge", "Ge", "H", "H", "Ge", "Ge", "H", "Se", "Sn", "Se", "Se", "Sn", "Se", "Se", "Sn", "Se", "Se", "Sn", "Se", "Se", "Sn", "Se", "Se", "Sn", "Se", "Se", "Sn", "Se", "Se", "Sn", "Se", "Se", "Sn", "Se", "Se", "Sn", "Se", "Se", "Sn", "Se", "Se", "Sn", "Se", "Se", "Sn", "Se"], "cell": [[13.812533, 0.0, 0.0], [-6.906266, 11.962004, 0.0], [0.0, 0.0, 23.683517]], "positions": [[-3.452778, 9.968177, 7.001282], [-3.452896, 9.96827, 8.538061], [-1.149634, 9.967636, 9.288664], [-1.149259, 9.966899, 10.823535], [-3.452592, 5.981994, 7.000548], [-3.453353, 5.981251, 8.536895], [-1.151414, 5.982406, 9.288841], [-1.151452, 5.983097, 10.823835], [0.000398, 7.974497, 7.001019], [0.000209, 7.974709, 8.53762], [2.302227, 7.974235, 9.289584], [2.302223, 7.974113, 10.824993], [3.453296, 9.9676, 7.000986], [3.45328, 9.968399, 8.537576], [5.75511, 9.968546, 9.289756], [5.755107, 9.96896, 10.825101], [6.4e-05, 3.988008, 7.001033], [-2.2e-05, 3.987712, 8.537655], [2.301483, 3.986319, 9.288715], [2.301198, 3.985644, 10.82367], [3.452121, 5.980919, 7.000824], [3.452928, 5.980755, 8.537293], [5.753069, 5.97997, 9.286068], [5.751587, 5.979802, 10.819613], [6.90583, 7.974806, 7.001067], [6.905931, 7.974431, 8.537685], [-4.605478, 7.975298, 9.288435], [-4.606535, 7.975841, 10.823143], [7.9e-05, 3.9e-05, 7.001429], [4.1e-05, 0.000205, 8.538316], [2.30246, -0.000773, 9.289728], [2.302529, -0.00155, 10.825039], [3.452536, 1.993455, 7.000853], [3.45345, 1.99345, 8.537368], [5.755878, 1.991621, 9.284097], [5.755989, 1.990165, 10.81667], [6.905704, 3.98741, 7.0], [6.90617, 3.987143, 8.536021], [9.207814, 3.988977, 9.283204], [9.207588, 3.99004, 10.815272], [6.906781, -0.001059, 7.000409], [6.906908, -4.7e-05, 8.536675], [9.210631, 0.00038, 9.285807], [9.212051, 0.000532, 10.819241], [10.36009, 1.993799, 7.000357], [10.359476, 1.994275, 8.536634], [-1.150356, 1.995304, 9.288275], [-1.149483, 1.996105, 10.822937], [9.872716, 1.395447, 16.683517], [11.467027, 2.930112, 15.109885], [9.3428, 3.538685, 13.538857], [7.216986, 4.157993, 16.682566], [8.80988, 5.69283, 15.11093], [6.692672, 6.306404, 13.532339], [6.152654, 0.476924, 16.683109], [7.747734, 2.009445, 15.111867], [5.620883, 2.630382, 13.536645], [4.560548, 6.918079, 16.682168], [6.153887, 8.452676, 15.10791], [4.028497, 9.063603, 13.523773], [3.495894, 3.236568, 16.682681], [5.090319, 4.770749, 15.110471], [2.968328, 5.389452, 13.525459], [-4.471974, 11.518326, 16.68261], [4.027697, 1.088312, 15.108844], [1.902674, 1.706897, 13.524446], [1.904835, 9.677725, 16.680869], [3.49909, 11.211893, 15.109153], [1.365488, 11.824174, 13.532563], [0.840743, 5.997241, 16.680981], [2.435458, 7.531679, 15.106079], [0.308077, 8.144504, 13.524448], [-0.221847, 2.316046, 16.681348], [1.372109, 3.849863, 15.106473], [-0.751307, 4.460131, 13.525669], [5.623209, 10.597966, 16.683132], [0.310321, 0.170049, 15.108291], [11.994044, 0.77782, 13.52746], [-1.815737, 8.759659, 16.681063], [-0.222048, 10.29113, 15.108824], [-2.349588, 10.908199, 13.526259], [-2.87729, 5.078035, 16.682534], [-1.283656, 6.611496, 15.10654], [-3.403991, 7.221691, 13.5275], [8.279631, 7.839104, 16.683382], [-3.941139, 9.372226, 15.107562], [7.749267, 9.984878, 13.523371]]}}, "notes_on_the_results": {"warnings": ["Whatever its alignment is said to be, the junction has next to no gap, by HSE06's or r²SCAN's edges or at the k-points of the strained stack. Electrons can then cross between the sheets, which the stack's coarse k-mesh counts badly, so the dipole, the barriers and the type of alignment are unreliable."]}, "run_times": ["r²SCAN+rVV10 relaxation of a free sheet in VASP, on 8×8 k-points, 2 runs (3 to 4 atoms): 182 to 211 s each on 16 vCPUs (AMD EPYC, Intel Xeon).", "r²SCAN and HSE06 bands of a free sheet in VASP, on 12×12 k-points, 2 runs (3 to 4 atoms): 106 to 139 s each on 16 vCPUs (AMD EPYC, Intel Xeon).", "r²SCAN bands of a free sheet with spin–orbit coupling in VASP, on 24×24 k-points, 2 runs (3 to 4 atoms): 206 to 219 s each on 16 vCPUs (AMD EPYC).", "r²SCAN+rVV10 search for the stack's spacing in VASP, on 2×2 k-points (87 atoms): 1,021 s on 60 vCPUs (AMD EPYC).", "r²SCAN+rVV10 relaxation of the stack in VASP, on 2×2 k-points (87 atoms): 1,569 s on 60 vCPUs (AMD EPYC).", "r²SCAN+rVV10 energy and dipole of the stack in VASP, on 2×2 k-points (87 atoms): 916 s on 60 vCPUs (AMD EPYC).", "r²SCAN+rVV10 energy and dipole of the stack's lower sheet in VASP, on 2×2 k-points (48 atoms): 549 s on 60 vCPUs (AMD EPYC).", "r²SCAN+rVV10 energy and dipole of the stack's upper sheet in VASP, on 2×2 k-points (39 atoms): 755 s on 60 vCPUs (AMD EPYC)."]}